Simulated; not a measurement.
{"formula": "Ba2La2Se5", "space_group": "Cmce", "property": "dielectric response", "method": {"name": "r²SCAN perturbation theory for the field, and r²SCAN+rVV10 finite displacements for the vibrations, at 0 K", "program": "dft", "known_error": "In our tests against measurements, in r²SCAN, electronic permittivities of main-group and closed-shell compounds were typically 4% too high (65 crystals), and static ones under 20 were 4% off (85, mostly measured at room temperature)."}, "notes": ["The indices and the reflectance, at normal incidence, hold well below the gap and above the vibrations, and the polarisability is by Clausius and Mossotti's relation. A single permittivity is a mean over directions, and the single index and the reflectance follow from the mean electronic permittivity. The principal indices are listed lowest first, and the birefringence is their spread.", "Tensors have x along a and y in the plane of a and b, and a Born tensor is that of the atom at its site's listed position, with a row for each direction of the field. An element's sites are numbered in the structure's order.", "The listed frequencies are harmonic, at Γ and transverse, with each degenerate set given once. Stability away from Γ wasn't calculated.", "The remaining notes are on the crystal's structure and ground state.", "The gap in r²SCAN+rVV10 is typically 20 to 30% too narrow, by our tests."], "structure": {"cell": {"a": 15.768, "b": 8.296, "c": 8.306}, "sites": [["Ba", "8d", 0.2, 0, 0], ["La", "8f", 0, 0.1594, 0.3401], ["Se", "4a", 0, 0, 0], ["Se", "16g", 0.1266, 0.1526, 0.6508]], "relaxed_in": "r²SCAN+rVV10", "starting_structure": "a calculated one from the Alexandria database"}, "values": {"static_permittivity": 17.2, "electronic_permittivity": 6.48, "ionic_permittivity": 10.7, "refractive_index": 2.55, "principal_refractive_indices": [2.468, 2.581, 2.588], "birefringence": 0.12, "reflectance_below_the_gap": 0.19, "electronic_polarisability_Å3_per_formula_unit": 41.9, "static_permittivity_tensor": [[14.2, 0, 0], [0, 18.7, 0], [0, 0, 18.6]], "electronic_permittivity_tensor": [[6.09, 0, 0], [0, 6.7, 0], [0, 0, 6.66]], "born_charges_e": [{"site": "Ba", "mean": 2.76, "tensor": [[3.57, 0, 0], [0, 2.39, -0.1], [0, -0.1, 2.31]]}, {"site": "La", "mean": 3.87, "tensor": [[2.78, 0, 0], [0, 4.4, -0.01], [0, 0, 4.42]]}, {"site": "Se1", "mean": -2.7, "tensor": [[-1.89, 0, 0], [0, -3.1, -0.12], [0, 0.06, -3.11]]}, {"site": "Se2", "mean": -2.64, "tensor": [[-2.7, 0.07, 0.07], [0.04, -2.62, 0], [0.04, -0.02, -2.59]]}], "infrared_active_frequencies_cm-1": [53, 73, 80, 83, 90, 96, 98, 98, 101, 101, 107, 118, 127, 127, 134, 149, 152, 163, 173, 174, 177], "permittivity_that_each_adds": [0.13, 0.0, 0.01, 0.07, 0.82, 1.64, 0.05, 1.14, 0.68, 1.24, 0.95, 0.28, 1.12, 1.25, 0.03, 0.01, 0.0, 0.77, 0.15, 0.14, 0.2], "other_optical_frequencies_cm-1": [46, 63, 70, 71, 77, 80, 80, 82, 87, 90, 90, 102, 106, 108, 113, 113, 115, 115, 119, 120, 120, 129, 133, 141, 149, 151, 163, 173, 178, 188], "highest_polar_longitudinal_frequency_cm-1": 212}, "ground_state": {"method": "r²SCAN+rVV10", "program": "dft", "energy_above_hull_meV_per_atom": 6, "magnetic_order": "none"}, "notes_on_the_results": {"notes": ["Of the 10.7 that the ions add to the mean permittivity, 1.64 comes from the vibration at 96 cm⁻¹ (kinetic energy 83% Se and 15% Ba), 1.25 from that at 127 cm⁻¹ (81% Se and 16% La) and 1.24 from that at 101 cm⁻¹ (88% Se). The lowest vibration that adds 0.1 or more is at 53 cm⁻¹ (77% Ba and 18% Se), and adds 0.13. The polar vibrations' mean frequency, weighted by what each adds and taken over inverse squares, is 106 cm⁻¹.", "The lowest optical vibration's kinetic energy is 52% Se and 41% Ba, and the highest one's 69% Se and 30% La.", "The structure's symmetry forbids piezoelectricity."]}, "run_times": {"this_property": ["r²SCAN+rVV10 finite-difference Γ-point phonons with their ground state (18 atoms, 36 k-points): 3.9 min on 16 vCPUs (Intel Xeon).", "r²SCAN DFPT permittivity and Born charges with their ground state (18 atoms, 36 k-points, further k-points of its own for the field's response): 3.3 min on 16 vCPUs (Intel Xeon).", "Together these used 1.9 vCPU-hours."]}}